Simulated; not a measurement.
{"formula": "Cu3GeO4", "space_group": "Pmn2_1", "property": "magnetic ground state among collinear orders", "method": {"name": "r²SCAN", "program": "dft", "known_error": "On oxides and halides that come out as metals without a U in our tests, it told rightly whether a magnet has a net moment or is an antiferromagnet in 25 of 44, and gave moments to 32 of 38 that have no magnetic order. Its competing phases and elements may have used one too. Put on one zero, their energies agreed within 0.13 meV per atom in nine of ten, but about one magnetic run in fifty ended in another state."}, "notes": ["The moments are spins alone, and a site's is that within a sphere whose radius is about 0.4 of its atom's shortest bond.", "A label such as Cu1 counts that element's sites, in the structure's order.", "r²SCAN binds monovalent Cu in oxides too weakly against divalent Cu and the metal, by about 0.1 eV for each Cu atom in our test against measurement. So it makes Cu₂O unstable against CuO and Cu, though the real one is stable.", "Without a U, r²SCAN can turn an insulating oxide or halide with moments into a metal.", "r²SCAN can give a metal moments that are too large, or that the real one lacks, and can choose the wrong order."], "caution": "Some of these results are doubtful; see the notes after them.", "values": {"magnetic_order": "ferromagnetic", "kind_of_order_is_decided_in_this_method": false, "net_moment_μB_per_formula_unit": 1.0, "magnetisation_T": 0.13, "site_moments_μB": {"Cu1": 0.34, "Cu2": 0.25, "O1": 0.05, "O2": 0.07, "O3": 0.05}, "spin_polarisation_at_fermi_level_percent": -100, "whole_band_gap_of_the_insulating_spin_eV": 0.68, "list_of_orders": [{"order": "spins opposed in none of the Cu1–Cu2 pairs at 2.59 Å, none of the Cu2–Cu2 pairs at 3.03 Å, all of the Cu1–Cu2 pairs at 3.57 Å and none of the Cu2–Cu2 pairs at 3.65 Å", "energy_meV_per_magnetic_atom": 0.0}, {"order": "spins opposed in none of the Cu1–Cu2 pairs at 2.59 Å, all of the Cu2–Cu2 pairs at 3.03 Å, all of the Cu1–Cu2 pairs at 3.57 Å and none of the Cu2–Cu2 pairs at 3.65 Å", "energy_meV_per_magnetic_atom": 0.0}, {"order": "parallel spins", "energy_meV_per_magnetic_atom": 0}, {"order": "spins opposed in all of the Cu1–Cu2 pairs at 2.59 Å, all of the Cu2–Cu2 pairs at 3.03 Å, all of the Cu1–Cu2 pairs at 3.57 Å and none of the Cu2–Cu2 pairs at 3.65 Å (0.2 μB on Cu)", "energy_meV_per_magnetic_atom": 35}]}, "structure": {"cell": {"a": 6.423, "b": 5.471, "c": 5.244}, "sites": [["Cu", "2a", 0, 0.2342, 0], ["Cu", "4b", 0.2159, 0.6329, 0.0065], ["Ge", "2a", 0, 0.8781, 0.4553], ["O", "2a", 0, 0.1817, 0.5607], ["O", "2a", 0, 0.8695, 0.113], ["O", "4b", 0.2136, 0.709, 0.5709]], "relaxed_in": "r²SCAN", "starting_structure": "a calculated one from the Alexandria database"}, "ground_state": {"method": "r²SCAN", "program": "dft", "energy_above_hull_meV_per_atom": 117}, "notes_on_the_results": {"notes": ["By their coarse meshes of k-points, the list's energies can be several meV off.", "The polarisation is averaged over about 0.1 eV, and is negative since it favours the minority spin.", "The magnetic order is undecided, since the lowest states are too close to rank with confidence. One of them has opposed spins and no net moment, and the values are for another.", "No state is clearly lower than this one, of those found from 21 collinear starts. The list's distances and energies, per Cu, are from rougher runs with fewer k-points, on the structure relaxed from parallel spins. With the two compared states relaxed and with the full k-points, the best other state lies 0.2 meV per Cu lower. That is so slight that parallel spins are shown by convention. The list leaves out further states, from 0.0 up.", "It is a half-metal, with its gap in the majority spin."]}}